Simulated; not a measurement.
{"formula": "HfZn2Ge2", "space_group": "Cmcm", "property": "optical response and colour of a metal", "method": {"name": "r²SCAN", "program": "dft", "known_error": "In our tests on 21 metals, its reflectance near 633 nm missed the measured one by 4 percentage points in the median, but by 19 to 28 in copper, TiN and AuAl₂, and in an earlier test by 38 in VN."}, "notes": ["The spectrum is that of independent particles, without local fields or spin–orbit coupling. The free electrons' damping isn't calculated, but taken as 0.1 eV. The transitions between bands are smeared by 0.1 eV, and their lifetimes, which would smooth peaks and dips, are left out.", "A reflectance is a flat surface's at normal incidence, and the colour is that of its mirror reflection in daylight. They and ε are means over polarisations. The film is free-standing and has that mean ε, and the sunlight is AM1.5G. The sphere is far smaller than the wavelength, and a value for a range is a mean over photon energy.", "The lowest plasmon is taken as the first energy at which ε₁ rises through zero with an ε₂ under 2, or under 5 if that zero is sharp. The strongest peak of energy loss can lie far higher. Over 8 eV ε₁ often grazes zero, so the plasmon can be many eV wide, and another zero could have counted. Its energy hasn't been tested against measurement."], "structure": {"cell": {"a": 3.787, "b": 22.762, "c": 3.785}, "sites": [["Hf", "4c", 0, 0.1557, 0.25], ["Zn", "4c", 0, 0.5432, 0.25], ["Zn", "4c", 0, 0.9579, 0.25], ["Ge", "4c", 0, 0.3766, 0.25], ["Ge", "4c", 0, 0.7501, 0.25]], "relaxed_in": "r²SCAN", "starting_structure": "a calculated one from the Alexandria database"}, "values": {"unscreened_plasma_energy_of_free_electrons_eV": 3.96, "least_unscreened_plasma_energy_over_polarisations_eV": 3.03, "polarisation_of_plasmon_and_onset": "along c", "lowest_plasmon_eV": 16.97, "interband_onset_eV": null, "reflectance_percent": {"450 nm": 60, "550 nm": 60, "633 nm": 59, "650 nm": 59}, "permittivity_at_633_nm": {"ε1": 4.0, "ε2": 32}, "interband_ε2": {"0.5 eV": 48, "0.75 eV": 42, "1 eV": 51, "1.25 eV": 43, "1.5 eV": 39, "2 eV": 32, "3 eV": 22, "5 eV": 10}, "colour_CIELAB": {"L*": 82, "a*": -1, "b*": 0, "C*": 1}, "sunlight_absorbed_by_an_opaque_piece_percent": 38, "daylight_through_a_10_nm_film_percent": 13, "width_of_hyperbolic_range_eV": 0.0, "absorption_of_a_small_sphere_in_water_um2_per_um3": {"400 to 700 nm": 9.6, "700 to 1350 nm": 3.4}, "mean_interband_ε2_from_800_to_2500_nm": 44}, "ground_state": {"method": "r²SCAN", "program": "dft", "energy_above_hull_meV_per_atom": 27, "magnetic_order": "none"}, "notes_on_the_results": {"notes": ["The free electrons' plasma energy is 3.96 eV (4.3 along a, 3.0 along b and 4.4 along c). The plasmon is given for light polarised along c, where the crystal conducts best. That polarisation's ε₁ first rises through zero at 0.83 eV, but with an ε₂ of 48 that is too damped to count as a plasmon. The lowest zero that is sharp, or has little loss, is the plasmon at 16.97 eV.", "For light polarised along c, the ε₂ of the transitions between bands is already over 1 at 0.3 eV, the lowest energy that is looked at, so no onset is given. A clear window, in which it stays under 1 just above the plasmon, is looked for only where the plasmon lies under 5 eV.", "At 633 nm, depending on the polarisation, it reflects 55% along a, 64% along b and 57% along c, a contrast of 9 points.", "The absorption of a small sphere of it in water has no strong, clear peak between 0.5 and 5 eV, but rises to 44 μm² per μm³ by 5 eV. The sphere's plasmon needs ε₁ near −3.5 and a small ε₂.", "From 1.06 eV to 1.76 eV, ε₁ is negative for one polarisation and positive for another, and that is the widest of several such stretches. But to count as hyperbolic it has to be larger in size than ε₂ in both, and no such range is 0.05 eV wide. Within that stretch it comes nearest at 1.20 eV, where ε is −4.5 + 45i along a, 26 + 47i along b and 0.63 + 42i along c."]}, "run_times": {"this_property": ["r²SCAN single point with independent-particle optics (10 atoms, 384 k-points, 96-point k-mesh for the optics, 140 bands, k·p interpolation between the k-points): 2.2 min on 4 vCPUs (AMD EPYC)."]}}